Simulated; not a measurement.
{"formula": "Mn2RhAuN", "space_group": "P4/mmm", "property": "Bader charges", "method": {"name": "r²SCAN, with Bader's analysis of the density", "program": "our DFT code", "known_error": "In our tests on over 100 crystals, our DFT code's and VASP's mean charges of an element differed by 0.01 e in the median, and by about 0.3 e at most, in perchlorates, where our DFT code's match a calculation with all the electrons."}, "notes": ["A Bader charge is not an oxidation state: in a salt it's usually smaller, and in an alloy it also counts how the atoms share the space.", "Our own script averages the atoms' charges, and gives any maximum of the density on a bond between two like atoms of a non-metal or metalloid to those atoms.", "Electrons between the atoms, as in an electride, count as an atom's unless the density has a maximum there.", "The values leave out spin–orbit coupling.", "The remaining notes are on the crystal's structure and ground state.", "r²SCAN can give a metal moments that are too large, or that the real one lacks, and can choose the wrong order.", "r²SCAN's large moments on Mn made several metals' volumes over 5% too large in our tests."], "values": {"mean_charges_e": {"Mn": 1.09, "Rh": 0.13, "Au": -0.87, "N": -1.44}, "mean_basin_volumes_Å3": {"Mn": 10.2, "Rh": 15.0, "Au": 21.1, "N": 8.9}}, "structure": {"cell": {"a": 3.987, "c": 4.107}, "sites": [["Mn", "2e", 0, 0.5, 0.5], ["Rh", "1a", 0, 0, 0], ["Au", "1c", 0.5, 0.5, 0], ["N", "1b", 0, 0, 0.5]], "relaxed_in": "r²SCAN", "starting_structure": "a calculated one from the Alexandria database"}, "ground_state": {"method": "r²SCAN", "program": "our DFT code", "energy_above_hull_meV_per_atom": 1, "magnetic_order": "antiferromagnetic"}, "run_times": {"this_property": ["Our DFT code, r²SCAN single point with Bader charges (10 atoms, 648 k-points, spin-polarised): 58 s on 4 vCPUs (Intel Xeon)."]}}